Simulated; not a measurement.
{"formula": "Zr5O2N", "space_group": "C2/c", "property": "optical response and colour of a metal", "method": {"name": "r²SCAN", "program": "dft", "known_error": "In our tests on 21 metals, its reflectance near 633 nm missed the measured one by 4 percentage points in the median, but by 19 to 28 in copper, TiN and AuAl₂, and in an earlier test by 38 in VN."}, "notes": ["The spectrum is that of independent particles, without local fields or spin–orbit coupling. The free electrons' damping isn't calculated, but taken as 0.1 eV. The transitions between bands are smeared by 0.1 eV, and their lifetimes, which would smooth peaks and dips, are left out.", "A reflectance is a flat surface's at normal incidence, and the colour is that of its mirror reflection in daylight. They and ε are means over polarisations. The film is free-standing and has that mean ε, and the sunlight is AM1.5G. The sphere is far smaller than the wavelength, and a value for a range is a mean over photon energy.", "The lowest plasmon is taken as the first energy at which ε₁ rises through zero with an ε₂ under 2, or under 5 if that zero is sharp. The strongest peak of energy loss can lie far higher. Over 8 eV ε₁ often grazes zero, so the plasmon can be many eV wide, and another zero could have counted. Its energy hasn't been tested against measurement."], "structure": {"cell": {"a": 10.95, "b": 5.625, "c": 8.357, "beta": 110.89}, "sites": [["Zr", "4e", 0, 0.1672, 0.25], ["Zr", "8f", 0.0981, 0.3249, 0.9452], ["Zr", "8f", 0.2026, 0.163, 0.6482], ["O", "8f", 0.1005, 0.4988, 0.19], ["N", "4a", 0, 0, 0]], "relaxed_in": "r²SCAN", "starting_structure": "a calculated one from the Alexandria database"}, "values": {"unscreened_plasma_energy_of_free_electrons_eV": 1.92, "least_unscreened_plasma_energy_over_polarisations_eV": 1.43, "polarisation_of_plasmon_and_onset": "in the direction in which the crystal conducts best", "lowest_plasmon_eV": 15.85, "interband_onset_eV": null, "reflectance_percent": {"450 nm": 44, "550 nm": 49, "633 nm": 49, "650 nm": 50}, "permittivity_at_633_nm": {"ε1": 3.5, "ε2": 17}, "interband_ε2": {"0.5 eV": 50, "0.75 eV": 37, "1 eV": 27, "1.25 eV": 21, "1.5 eV": 23, "2 eV": 17, "3 eV": 12, "5 eV": 8.2}, "colour_CIELAB": {"L*": 75, "a*": -1, "b*": 5, "C*": 5}, "sunlight_absorbed_by_an_opaque_piece_percent": 49, "daylight_through_a_10_nm_film_percent": 28, "width_of_hyperbolic_range_eV": 0.0, "absorption_of_a_small_sphere_in_water_um2_per_um3": {"400 to 700 nm": 16, "700 to 1350 nm": 5.3}, "mean_interband_ε2_from_800_to_2500_nm": 30}, "ground_state": {"method": "r²SCAN", "program": "dft", "energy_above_hull_meV_per_atom": 51, "magnetic_order": "none"}, "notes_on_the_results": {"notes": ["The free electrons' plasma energy is 1.92 eV (2.4 at 18° from a, 1.8 at 38° from c and 1.4 along b). The plasmon is given for light polarised in the direction in which the crystal conducts best. That polarisation's ε₁ first rises through zero at 0.51 eV, but with an ε₂ of 70 that is too damped to count as a plasmon. The lowest zero that is sharp, or has little loss, is the plasmon at 15.85 eV.", "For light polarised in the direction in which the crystal conducts best, the ε₂ of the transitions between bands is already over 1 at 0.3 eV, the lowest energy that is looked at, so no onset is given. A clear window, in which it stays under 1 just above the plasmon, is looked for only where the plasmon lies under 5 eV.", "At 633 nm, by axis, ε is −2.6 + 17i at 17° from a, 6.2 + 18i at 38° from c and 6.8 + 17i along b. Depending on the polarisation, the reflectance runs from 46 to 54%, a contrast of 8 points.", "The absorption of a small sphere of it in water has no strong, clear peak between 0.5 and 5 eV, but rises to 54 μm² per μm³ by 5 eV. The sphere's plasmon needs ε₁ near −3.5 and a small ε₂.", "From 0.62 eV to 2.74 eV, ε₁ is negative for one polarisation and positive for another, and that is the widest of several such stretches. But to count as hyperbolic it has to be larger in size than ε₂ in both, and no such range is 0.05 eV wide. Within that stretch it comes nearest at 2.32 eV, where ε is −4.5 + 13i at 30° from c and 7.1 + 15i along b."]}, "run_times": {"this_property": ["r²SCAN single point with independent-particle optics (16 atoms, 240 k-points, 124 empty bands): 77 min on 16 vCPUs (AMD EPYC)."]}}